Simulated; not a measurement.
{"formula": "LiFe4CrO8", "space_group": "C2/m", "property": "relaxed structure and formation energy", "method": {"name": "r²SCAN+U (U = 2.5 eV on Fe and 1 eV on Cr)", "program": "dft", "known_error": "On oxides and halides with a U in our tests, it missed measured formation enthalpies by 0.03 eV per atom and volumes by 1% on average. Its competing phases and elements may have used any of our builds. Put on one zero, their energies agreed within 0.13 meV per atom in nine of ten, but about one magnetic run in fifty ended in another state."}, "notes": ["A learned potential took the relaxation's first steps, and DFT finished it. No distortion of lower symmetry was looked for, except any that an order of spins or orbitals brings, so the crystal may be unstable against one.", "The hull is built from a list of measured and predicted phases of these elements, in the same method. Most of those were relaxed by a learned potential and then loosely by DFT, which in a few left the potential's cell as it was.", "The energies of the metals with a U, and of O₂, F₂ and Cl₂, each have a shift that is fitted to measured formation enthalpies.", "A label such as Fe1 counts that element's sites, in the structure's order.", "The formation energy is relative to bcc Li, Fe's fitted energy, Cr's fitted energy and O₂'s fitted energy.", "Our list of phases has no other structure of this formula, so none was compared.", "The relaxed crystal is itself among the listed phases, one from the Materials Project.", "In our tests on oxides, the gap in r²SCAN with a U missed measured ones by 0.5 eV on average, and was about as often too wide as too narrow.", "r²SCAN+U can choose the wrong magnetic order, or give one to a crystal that really has none."], "values": {"formation_energy_eV_per_atom": -1.901, "energy_above_hull_meV_per_atom": 13, "band_gap_eV": 1.68, "gap_is_direct": false, "least_direct_gap_eV": 2.29, "density_g_per_cm3": 4.75, "volume_Å3_per_atom": 10.26, "magnetic_order": "ferrimagnetic", "kind_of_order_is_decided_in_this_method": true, "net_moment_μB_per_formula_unit": 3.0, "dimensions_of_bonding": 3, "is_polar": false, "nearest_neighbours_Å": {"Fe–O": 1.86, "Cr–O": 1.98, "Li–O": 2.06}, "neighbours": {"Li": "6 O (2 at 2.06 and 4 at 2.09 Å) [LiO₆ octahedron, angles 85 to 95°]", "Fe1": "6 O (4 at 2.00 and 2 at 2.05 Å) [FeO₆ octahedron, angles 85 to 95°]", "Fe2": "4 O (1 at 1.86, 2 at 1.89 and 1 at 1.94 Å) [FeO₄ tetrahedron]", "Cr": "6 O (4 at 1.98 and 2 at 2.01 Å) [CrO₆ octahedron, angles 86 to 94°]", "O1": "3 Fe (1 at 1.94 and 2 at 2.05 Å) and 1 Cr at 2.01 Å", "O2": "3 Fe (1 at 1.86 and 2 at 2.00 Å) and 1 Li at 2.06 Å", "O3": "2 Fe at 1.89 and 2.00 Å, 1 Cr at 1.98 Å and 1 Li at 2.09 Å"}, "shortest_distances_of_other_pairs_Å": {"Li–Fe": 2.92, "Li–Cr": 2.94, "Fe–Cr": 2.95, "Fe–Fe": 2.95}, "lowest_mixture_of_other_formulas": [{"formula": "LiFe5O8", "space_group": "P4_332", "share_of_atoms": 0.75, "formation_energy_eV_per_atom": -1.789, "structure_is_from": "the Materials Project"}, {"formula": "LiFeCr4O8", "space_group": "F-43m", "share_of_atoms": 0.25, "formation_energy_eV_per_atom": -2.285, "structure_is_by_analogy": true}], "energy_above_that_mixture_meV_per_atom": 13}, "measured": ["Measured on Li0.5Fe2Cr0.5O4 (alloy, spinel): saturation moment per atom 0.214 μB (0 K)."], "structure": {"cell": {"a": 10.091, "b": 5.9, "c": 5.881, "beta": 124.89}, "sites": [["Li", "2a", 0, 0, 0], ["Fe", "4e", 0.25, 0.25, 0], ["Fe", "4i", 0.3774, 0, 0.6144], ["Cr", "2c", 0, 0, 0.5], ["O", "4i", 0.2424, 0, 0.7506], ["O", "4i", 0.2482, 0, 0.2278], ["O", "8j", 0.009, 0.2382, 0.7465]], "relaxed_in": "r²SCAN+U (U = 2.5 eV on Fe and 1 eV on Cr)", "before_relaxation": {"source": "a calculated one from the Materials Project", "space_group": "C2/m", "cell": {"a": 10.279, "b": 6.011, "c": 5.961, "beta": 124.71}, "sites": [["Li", "2a", 0, 0, 0], ["Fe", "4e", 0.25, 0.25, 0], ["Fe", "4i", 0.3808, 0, 0.6203], ["Cr", "2c", 0, 0, 0.5], ["O", "4i", 0.2423, 0, 0.7526], ["O", "4i", 0.2493, 0, 0.2295], ["O", "8j", 0.0098, 0.2385, 0.7506]]}}, "notes_on_the_results": {"notes": ["Through its 6 O, Li shares edges with 4 Fe and 2 Cr, and corners with 6 Fe. Through its 6 O, Fe1 shares edges with 2 Li, 2 Fe and 2 Cr, and corners with 6 Fe (Fe–O–Fe 123°). Through its 4 O, Fe2 shares corners with 3 Li, 6 Fe (Fe–O–Fe 123°) and 3 Cr. Through its 6 O, Cr shares edges with 2 Li and 4 Fe, and corners with 6 Fe.", "Occupations of the d shells' natural orbitals, out of 1 for each spin, with U = 1 eV on Cr and 2.5 eV on Fe: Fe1, majority 1.00 × 3, 0.99, 0.98 and minority 0.28, 0.26, 0.11, 0.08 × 2; Fe2, majority 0.99 × 5 and minority 0.22 × 2, 0.20, 0.13 × 2; Cr, majority 0.98 × 2, 0.97, 0.31, 0.28 and minority 0.25, 0.24, 0.11, 0.09 × 2.", "The band gap runs from the top of the valence bands at Γ in the majority spin to the bottom of the conduction bands at Γ in the other. The least direct gap within one spin lies at Γ."]}, "run_times": {"relaxation_and_ground_state": ["The learned potential PET-OMat, first guess at the structure, which DFT may not use (14 atoms): 12 s on 4 vCPUs (Intel Xeon).", "r²SCAN+U single point, 23 runs: from 14 s (14 atoms, 48 k-points, spin-polarised, light settings) to 45 s (28 atoms, 24 k-points, spin-polarised, light settings) on 4 vCPUs (Intel Xeon), summing to 10 min.", "r²SCAN+U single point, 2 runs (14 atoms, spin-polarised): 23 s (294 k-points) and 25 s (300 k-points) on 16 vCPUs (Intel Xeon).", "r²SCAN+U relaxation, 2 runs (14 atoms, 4×4×4 k-mesh, spin-polarised): 11 s (5 steps) and 11 s (6 steps) on 16 vCPUs (Intel Xeon).", "r²SCAN+U single point with band energies, 2 runs (14 atoms, 300 k-points, spin-polarised): 20 s (bands at 5 k-points) and 24 s (bands at 135 k-points) on 16 vCPUs (Intel Xeon).", "Together these used 72 vCPU-minutes."]}}